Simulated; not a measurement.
{"formula": "K2FeF6", "space_group": "C2/m", "property": "refractive index and optical absorption", "method": {"name": "r²SCAN+U by independent particles, moved to HSE06's gap, without excitons, local fields, phonons or spin–orbit coupling", "program": "dft", "known_error": "We have no test on magnets, and in our tests on 54 other crystals with direct gaps over 1.2 eV, it missed the refractive index measured below the gap by 3% on average."}, "notes": ["The onsets share the error of HSE06's gap. In our tests on 44 magnetic insulators of 3d metals, HSE06 missed the measured gap, mostly an edge of absorption, by 0.7 eV on average, and was usually too wide.", "Coordinates of k are in the reciprocal axes of the conventional cell.", "The remaining notes are on the crystal's structure and ground state.", "In our tests on five chlorides and bromides, the gap in r²SCAN with a U was up to 1.5 eV too narrow. We have tested no fluoride, whose gap may be several eV too narrow.", "r²SCAN+U can choose the wrong magnetic order, or give one to a crystal that really has none.", "With a U, an order of the d orbitals can distort a crystal far more than it really does."], "caution": "Some of these results are doubtful; see the notes after them.", "structure": {"cell": {"a": 9.987, "b": 5.513, "c": 4.602, "beta": 90.46}, "sites": [["K", "4i", 0.3256, 0, 0.7109], ["Fe", "2a", 0, 0, 0], ["F", "4i", 0.1676, 0, 0.2184], ["F", "8j", 0.0696, 0.2334, 0.7751]], "relaxed_in": "r²SCAN+U (U = 2.5 eV on Fe)", "starting_structure": "a calculated one, made by putting other elements into a structure from the Materials Project or the Crystallography Open Database and relaxing it with the learned potential PET-OMat"}, "values": {"refractive_index_at_long_wavelengths": 1.63, "electronic_permittivity": 2.64, "refractive_index_at_589_nm": 1.75, "refractive_index_at_589_nm_by_polarisation": {"at 17° from c": 1.6, "nearly perpendicular to the ac plane": 1.76, "at 17° from a": 1.88}, "birefringence_at_long_wavelengths": 0.124, "birefringence_at_589_nm": 0.278, "abbe_number": null, "onset_of_direct_absorption_at_1_per_μm_eV": 2.26, "onset_above_band_gap_eV": 0.07, "onset_of_direct_absorption_at_10_per_μm_eV": 2.33, "direct_absorption_at_589_nm_per_μm": 0, "efficiency_of_an_ideal_solar_cell_0.5_μm_thick_by_direct_absorption_percent": 10.6}, "ground_state": {"method": "r²SCAN+U", "program": "dft", "energy_above_hull_meV_per_atom": 0, "magnetic_order": "ferromagnetic", "kind_of_order_is_decided_in_this_method": false}, "notes_on_the_results": {"notes": ["Every transition is moved up by 1.55 eV, which makes the least direct gap 2.26 eV, as in HSE06. The band gap in HSE06 is 2.19 eV, and without phonons nothing is absorbed between the two.", "The transition across r²SCAN+U's least direct gap, at a point near k = (0.06, 0.43, 0.5), is weak: its Kane energy 2|p|²/m is 0.03 eV, as a mean over polarisations. No transition at that point up to 3.0 eV higher has a mean Kane energy of 1 eV. But absorption is strong just above that gap, so the transition across the least direct gap doesn't describe the edge.", "Some polarisation reaches 1 per μm at 2.26 eV, but from 2.75 to 3.46 eV none does, and only at 5.14 eV do they all. The first polarisation lies along a and the last at 30° from a, 31° apart. In between, the strongest absorption falls back to 0.00 per μm, at 2.94 eV.", "Up to 9 eV, the mean ε₂, smoothed by 0.1 eV, has 5 peaks, of which the lowest in energy and the most prominent are 0.89 at 2.4 eV, 0.63 at 3.8 eV, 5.3 at 6.3 eV and 2.4 at 7.0 eV.", "The mean index doesn't rise from 656 nm to 486, where it is 1.70 and 1.52, so it has no Abbe number.", "Sunlight (AM1.5G) offers 10.7 mA/cm² above the band gap of 2.19 eV, of which a film 500 nm thick on a mirror, with no reflection at its front, absorbs 6.1 by direct transitions. With only the radiative loss of a perfect absorber with that gap, a film's efficiency would be 10.6%. That is as uncertain as the absorption near the edge.", "The shift exceeds the gap that it corrects, so the strength of the absorption near the edge is uncertain. Where that absorption is strong, the index is uncertain too, even at long wavelengths. In a magnet one shift for all transitions is crude, and those within an ion's own shell, which colour many such crystals, are missing.", "A weaker band lies below the main absorption, and the onset at 1 per μm may be either's.", "The remaining notes are on the crystal's structure and ground state.", "The crystal's relaxation began in space group P-3m1 with 9 atoms in the primitive cell, and didn't keep that symmetry.", "The magnetic order is undecided, since the lowest states are too close to rank with confidence."]}, "run_times": {"this_property": ["HSE06 single point with band energies (9 atoms, 64 k-points, bands at 2 k-points, spin-polarised): 12 s on 16 vCPUs (AMD EPYC).", "r²SCAN+U single point with independent-particle optics (9 atoms, 384 k-points, 73 bands, k·p interpolation between the k-points, spin-polarised): 30 s on 16 vCPUs (AMD EPYC).", "r²SCAN+U single point with independent-particle optics (9 atoms, 384 k-points, 1 k-point for the optics, 18 empty bands, spin-polarised): 22 s on 16 vCPUs (AMD EPYC).", "Together these used 17 vCPU-minutes."]}}